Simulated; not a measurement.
{"formula": "Tl3V5O14", "space_group": "P31m", "property": "phonon spectrum", "method": {"name": "harmonic phonons by finite displacements in r²SCAN", "program": "The DFT code for the forces and phonopy 4.13 for the interpolation, with our own scripts for the force constants and sums", "known_error": "In our tests of r²SCAN on insulators without moments, the highest optical frequency at Γ, without any longitudinal shift, was typically 1.3% from the measured one (91 crystals) and the entropy at 298 K 1.2% (62), with nine in ten within about 6 and 4%, but one soft polar mode was 30% too low."}, "notes": ["The force constants are from frozen waves at 4 distinct wavevectors, on a superlattice that is at least 10 Å across.", "The LO–TO splitting is from Born charges and ε∞ found by perturbation theory with r²SCAN.", "The optical frequencies at Γ are without the shift of the longitudinal modes.", "The sums over the modes are given whether or not the crystal survives to each temperature, and leave out anharmonicity and thermal expansion.", "An instability between the calculated wavevectors could be missed, as could a weak one to a uniform strain.", "The Debye temperature is that of a Debye spectrum with the same mean frequency, and can lie far from the usual one, which rests on the sound waves.", "Wavevectors q are in the reciprocal axes of the conventional cell.", "The vibrations are calculated without spin–orbit coupling, which can shift them with such heavy atoms.", "The remaining notes are on the crystal's structure and ground state.", "In our tests on thirteen oxides of pentavalent V, the gap in r²SCAN was from 13% narrower than the measured one to 30% wider, and more often wider."], "caution": "Some of these results are doubtful; see the notes after them.", "structure": {"cell": {"a": 8.685, "c": 5.183}, "sites": [["Tl", "3c", 0.3889, 0, 0], ["V", "2b", "1/3", "2/3", 0.4713], ["V", "3c", 0.7719, 0, 0.4792], ["O", "2b", "1/3", "2/3", 0.7857], ["O", "3c", 0.1676, 0, 0.409], ["O", "3c", 0.7539, 0, 0.7856], ["O", "6d", 0.1688, 0.7072, 0.3558]], "relaxed_in": "r²SCAN", "starting_structure": "a measured one from the Crystallography Open Database"}, "values": {"has_imaginary_modes": false, "highest_frequency_cm-1": 1052, "optical_frequencies_at_gamma_cm-1": [32, 36, 36, 47, 47, 48, 54, 54, 67, 70, 80, 80, 88, 111, 111, 116, 144, 144, 157, 163, 163, 204, 220, 220, 238, 238, 279, 296, 296, 300, 300, 304, 340, 340, 343, 343, 360, 360, 366, 377, 377, 404, 417, 417, 429, 467, 467, 483, 507, 510, 649, 649, 705, 705, 816, 868, 893, 893, 944, 946, 998, 998, 1008], "highest_longitudinal_frequency_at_gamma_cm-1": 1050, "frequencies_at_zone_boundary_cm-1": {"L": [25, 28, 30, 37, 38, 42, 43, 46, 47, 58, 71, 74, 81, 83, 87, 87, 105, 110, 115, 125, 128, 147, 174, 183, 185, 204, 204, 225, 265, 273, 288, 293, 294, 316, 323, 326, 343, 348, 351, 353, 356, 369, 373, 394, 401, 409, 415, 417, 460, 490, 493, 508, 514, 661, 666, 696, 788, 788, 847, 874, 880, 961, 965, 1012, 1021, 1033], "A": [28, 29, 29, 40, 43, 43, 46, 46, 55, 57, 57, 72, 75, 82, 82, 84, 104, 104, 113, 122, 122, 157, 161, 161, 195, 211, 211, 235, 235, 279, 293, 293, 300, 300, 302, 340, 340, 353, 353, 365, 369, 369, 375, 375, 393, 415, 415, 429, 459, 459, 491, 507, 510, 650, 650, 701, 701, 809, 862, 880, 880, 954, 968, 1010, 1010, 1052], "M": [28, 29, 33, 36, 36, 39, 44, 46, 48, 64, 69, 78, 84, 84, 89, 96, 102, 120, 122, 129, 140, 157, 179, 185, 189, 204, 215, 228, 264, 277, 286, 290, 294, 316, 319, 326, 338, 347, 348, 356, 358, 369, 379, 396, 406, 415, 421, 438, 481, 490, 511, 513, 524, 661, 668, 699, 813, 836, 887, 888, 900, 945, 946, 998, 999, 1008]}, "dispersion_cm-1": {"(ζ, 0, 0)": {"ζ = 0": [0, 0, 0, 32, 36, 38, 47, 47, 48, 54, 57, 67, 70, 80, 80, 88, 111, 115, 116, 144, 146, 157, 163, 167, 204, 220, 237, 238, 246, 279, 296, 296, 300, 304, 319, 340, 343, 343, 351, 360, 366, 373, 377, 398, 404, 417, 429, 448, 467, 483, 489, 507, 510, 649, 681, 705, 816, 859, 868, 893, 895, 944, 946, 998, 999, 1008], "ζ = 1/4*": [18, 23, 30, 33, 36, 40, 45, 47, 48, 61, 65, 79, 80, 85, 88, 97, 102, 111, 116, 136, 138, 142, 166, 187, 199, 213, 223, 232, 252, 276, 288, 296, 304, 311, 328, 330, 342, 347, 349, 353, 364, 366, 380, 392, 408, 414, 424, 444, 478, 487, 496, 514, 516, 651, 678, 702, 814, 845, 879, 893, 897, 944, 946, 998, 999, 1008], "ζ = 1/2": [28, 29, 33, 36, 36, 39, 44, 46, 48, 64, 69, 78, 84, 84, 89, 96, 102, 120, 122, 129, 140, 157, 179, 185, 189, 204, 215, 228, 264, 277, 286, 290, 294, 316, 319, 326, 338, 347, 348, 356, 358, 369, 379, 396, 406, 415, 421, 438, 481, 490, 511, 513, 524, 661, 668, 699, 813, 836, 887, 888, 900, 945, 946, 998, 999, 1008]}, "(ζ, ζ, 0)": {"ζ = 0": [0, 0, 0, 32, 36, 38, 47, 47, 48, 54, 57, 67, 70, 80, 80, 88, 111, 115, 116, 144, 146, 157, 163, 167, 204, 220, 237, 238, 246, 279, 296, 296, 300, 304, 319, 340, 343, 343, 351, 360, 366, 373, 377, 398, 404, 417, 429, 448, 467, 483, 489, 507, 510, 649, 681, 705, 816, 859, 868, 893, 895, 944, 946, 998, 999, 1008], "ζ = 1/3*": [28, 28, 36, 38, 38, 38, 43, 44, 44, 65, 66, 80, 80, 85, 85, 103, 103, 119, 124, 134, 134, 173, 178, 178, 200, 200, 206, 256, 256, 282, 286, 286, 288, 315, 315, 319, 342, 342, 348, 355, 355, 368, 371, 406, 406, 420, 422, 422, 490, 506, 506, 506, 528, 668, 668, 691, 822, 822, 887, 896, 896, 945, 945, 998, 998, 1008], "ζ = 1/2": [28, 29, 33, 36, 36, 39, 44, 46, 48, 64, 69, 78, 84, 84, 89, 96, 102, 120, 122, 129, 140, 157, 179, 185, 189, 204, 215, 228, 264, 277, 286, 290, 294, 316, 319, 326, 338, 347, 348, 356, 358, 369, 379, 396, 406, 415, 421, 438, 481, 490, 511, 513, 524, 661, 668, 699, 813, 836, 887, 888, 900, 945, 946, 998, 999, 1008]}, "(0, 0, ζ)": {"ζ = 0": [0, 0, 0, 32, 36, 36, 47, 47, 48, 54, 54, 70, 79, 80, 80, 104, 111, 111, 116, 144, 144, 157, 163, 163, 205, 220, 220, 238, 238, 279, 296, 296, 300, 300, 304, 340, 340, 343, 343, 360, 360, 366, 377, 377, 404, 417, 417, 433, 467, 467, 497, 507, 510, 649, 649, 705, 705, 816, 872, 893, 893, 944, 957, 998, 998, 1050], "ζ = 1/4*": [23, 23, 29, 34, 38, 38, 44, 47, 47, 55, 55, 71, 76, 82, 82, 96, 108, 108, 114, 132, 132, 157, 162, 162, 200, 215, 215, 237, 237, 279, 294, 294, 301, 301, 303, 340, 340, 349, 349, 363, 363, 365, 376, 376, 398, 416, 416, 431, 463, 463, 494, 507, 510, 649, 649, 703, 703, 812, 866, 886, 886, 949, 963, 1004, 1004, 1051], "ζ = 1/2": [28, 29, 29, 40, 43, 43, 46, 46, 55, 57, 57, 72, 75, 82, 82, 84, 104, 104, 113, 122, 122, 157, 161, 161, 195, 211, 211, 235, 235, 279, 293, 293, 300, 300, 302, 340, 340, 353, 353, 365, 369, 369, 375, 375, 393, 415, 415, 429, 459, 459, 491, 507, 510, 650, 650, 701, 701, 809, 862, 880, 880, 954, 968, 1010, 1010, 1052]}}, "density_of_states": {"bin_width_cm-1": 100, "percent_of_modes": [24, 14, 11, 18, 10, 3, 4, 2, 6, 4, 4]}, "mean_frequency_cm-1": 355, "mean_frequency_by_element_cm-1": {"Tl": 42, "V": 378, "O": 414}, "debye_temperature_of_the_mean_frequency_K": 681, "widest_gap_cm-1": 121, "branch_groups": [{"branches": 29, "range_cm-1": [0, 265], "kinetic_energy_percent": {"O": 48, "Tl": 31, "V": 21}}, {"branches": 19, "range_cm-1": [273, 448], "kinetic_energy_percent": {"O": 79, "V": 21}}, {"branches": 5, "range_cm-1": [459, 528], "kinetic_energy_percent": {"O": 61, "V": 39}}, {"branches": 2, "range_cm-1": [649, 681], "kinetic_energy_percent": {"O": 72, "V": 28}}, {"branches": 6, "range_cm-1": [691, 900], "kinetic_energy_percent": {"O": 78, "V": 22}}, {"branches": 2, "range_cm-1": [944, 968], "kinetic_energy_percent": {"O": 80, "V": 20}}, {"branches": 3, "range_cm-1": [998, 1052], "kinetic_energy_percent": {"O": 76, "V": 24}}], "zero_point_energy_meV_per_atom": 66.0, "vibrational_free_energy_meV_per_atom": {"50 K": 65, "100 K": 61, "200 K": 45, "298 K": 22, "600 K": -86, "1000 K": -283}, "vibrational_entropy_J_per_K_mol_atoms": {"50 K": 5.0, "100 K": 10.5, "200 K": 19.4, "298 K": 26.4, "600 K": 41.1, "1000 K": 53.1}, "isochoric_heat_capacity_J_per_K_mol_atoms": {"50 K": 6.1, "100 K": 10.1, "200 K": 15.8, "298 K": 18.9, "600 K": 22.8, "1000 K": 24.1}, "isochoric_specific_heat_at_298_K_J_per_g_K": 0.382, "mean_on_site_force_constant_N_per_m": {"Tl": 27, "V": 664, "O": 238}, "rms_displacement_along_one_axis_at_298_K_Å": null, "rms_displacement_along_one_axis_at_0_K_Å": null, "rms_displacement_by_axis_at_298_K_Å": null}, "ground_state": {"method": "r²SCAN", "program": "dft", "energy_above_hull_meV_per_atom": 0, "magnetic_order": "none"}, "notes_on_the_results": {"notes": ["No mode is imaginary at the wavevectors that were calculated. Between them the interpolation dips to 22i cm⁻¹ in a few modes, which is probably its own error. Calculated directly at q = (1/5, 0, 1/5), where it gave 22i, the lowest mode is 22 cm⁻¹.", "The zone's boundary is listed only where a wave doubles the cell. The softest mode there has 72% of its kinetic energy on Tl, 15% on O and 13% on V.", "The displacements are unsettled and may be far off, and the sums at 50 to 200 K are less sure than the rest, since they rest on the longest waves, which the interpolation makes too soft.", "The dispersion's lines are in the reciprocal axes of the conventional cell, and run from Γ up to the wave that doubles the primitive cell. A point with * is interpolated, which is least sure for the lowest branches, and can make a real mode imaginary. At ζ = 0 the longitudinal modes have their shift for that direction. Here the interpolation may well make the lowest modes too soft."]}, "run_times": {"this_property": ["r²SCAN single point, 2 runs (22 atoms): 31 s (72 k-points) and 74 s (90 k-points) on 4 vCPUs (AMD EPYC).", "r²SCAN single point, 175 runs: from 12 s (22 atoms, 72 k-points) to 2.1 min (110 atoms, 18 k-points) on 16 vCPUs (AMD EPYC), summing to 2.5 h.", "r²SCAN DFPT permittivity and Born charges with their ground state (22 atoms, 54 k-points, further k-points of its own for the field's response): 20 s on 16 vCPUs (AMD EPYC).", "phonopy, phonon spectrum and thermal properties from given force constants (22 atoms): 6 s on 4 vCPUs (AMD EPYC).", "phonopy, phonon density of states from given force constants (22 atoms): 3 s on 4 vCPUs (AMD EPYC).", "phonopy, phonon dispersion from given force constants (22 atoms): 2 s on 4 vCPUs (AMD EPYC).", "Together these used 40 vCPU-hours."]}}